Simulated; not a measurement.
{"formula": "KP15", "space_group": "P-1", "property": "refractive index and optical absorption", "method": {"name": "r²SCAN+rVV10 by independent particles, moved to HSE06's gap, without excitons, local fields, phonons or spin–orbit coupling", "program": "dft", "known_error": "In our tests on 54 crystals with direct gaps over 1.2 eV, it missed the refractive index measured below the gap by 3% on average, while Abbe numbers were about a quarter too high, and absorption near the edge was often only half the measured."}, "notes": ["Local fields would lower the index and the absorption most for light polarised perpendicular to its layers. In our tests on four layered semiconductors, that index less the one within the layers was 0.2 to 0.6 too high, so a large birefringence may be half the real one, and a small one many times too small or of the wrong sign.", "The onsets share the error of HSE06's gap. In our tests on 150 semiconductors to which it gave 1 to 4 eV, HSE06 missed the measured gap by 0.3 eV on average, and was up to about 1 eV too narrow in ionic ones.", "Coordinates of k are in the reciprocal axes of the conventional cell.", "The remaining notes are on the crystal's structure and ground state.", "The gap in r²SCAN+rVV10 is typically 20 to 30% too narrow, by our tests."], "values": {"refractive_index_at_long_wavelengths": 2.82, "electronic_permittivity": 7.96, "refractive_index_at_589_nm": 3.16, "refractive_index_at_589_nm_by_polarisation": {"at 48° from a": 2.91, "at 34° from c": 3.07, "at 44° from b": 3.49}, "birefringence_at_long_wavelengths": 0.375, "birefringence_at_589_nm": 0.583, "abbe_number": null, "onset_of_direct_absorption_at_1_per_μm_eV": 2.33, "onset_above_band_gap_eV": 0.34, "onset_of_direct_absorption_at_10_per_μm_eV": 2.61, "direct_absorption_at_589_nm_per_μm": 0, "efficiency_of_an_ideal_solar_cell_0.5_μm_thick_by_direct_absorption_percent": 13.8}, "structure": {"cell": {"a": 7.182, "b": 9.184, "c": 11.956, "alpha": 89.48, "beta": 78.31, "gamma": 71.67}, "sites": [["K", "2i", 0.216, 0.2902, 0.4974], ["P", "2i", 0.0113, 0.1569, 0.0899], ["P", "2i", 0.021, 0.0688, 0.6765], ["P", "2i", 0.0281, 0.6052, 0.8499], ["P", "2i", 0.1078, 0.7337, 0.1978], ["P", "2i", 0.1156, 0.5998, 0.6663], ["P", "2i", 0.2106, 0.9141, 0.778], ["P", "2i", 0.2489, 0.0053, 0.3169], ["P", "2i", 0.2854, 0.6208, 0.3227], ["P", "2i", 0.3044, 0.0405, 0.1299], ["P", "2i", 0.3131, 0.5155, 0.9113], ["P", "2i", 0.3361, 0.8091, 0.0646], ["P", "2i", 0.3432, 0.7069, 0.6578], ["P", "2i", 0.386, 0.2695, 0.8702], ["P", "2i", 0.4681, 0.4094, 0.2199], ["P", "2i", 0.483, 0.7685, 0.3167]], "relaxed_in": "r²SCAN+rVV10", "starting_structure": "a calculated one from the Materials Project"}, "ground_state": {"method": "r²SCAN+rVV10", "program": "dft", "energy_above_hull_meV_per_atom": 0, "magnetic_order": "none"}, "notes_on_the_results": {"notes": ["Every transition is moved up by 0.53 eV, which makes the least direct gap 2.16 eV, as in HSE06. The band gap in HSE06 is 1.99 eV, and without phonons nothing is absorbed between the two. The calculated cell is nearly 3 copies of a smaller one, whose bands it folds together, so the least direct gap here may be an indirect gap of that smaller cell.", "The transition across r²SCAN+rVV10's least direct gap, at the zone-boundary point k = (0.5, 0.5, 0.5) in this cell's folded zone, is weak: its Kane energy 2|p|²/m is 0.01 eV, as a mean over polarisations. The first transition at that point whose mean Kane energy is 1 eV or more lies 1.45 eV higher.", "Some polarisation reaches 1 per μm at 2.30 eV, and at 2.43 eV all of them do, a spread of 0.13 eV. The first polarisation lies at 23° from c and the last at 23° from b, 60° apart.", "Up to 9 eV, the mean ε₂, smoothed by 0.1 eV, has a peak of 15 at 5.7 eV.", "The mean index rises by 0.4173 from 656 to 486 nm, for an Abbe number of 5.2, which doesn't count, since the crystal absorbs at or near those wavelengths.", "Sunlight (AM1.5G) offers 14.7 mA/cm² above the band gap of 1.99 eV, of which a film 500 nm thick on a mirror, with no reflection at its front, absorbs 9.0 by direct transitions. With only the radiative loss of a perfect absorber with that gap, a film's efficiency would be 13.8%."]}, "run_times": {"this_property": ["HSE06 single point with band energies (32 atoms, 12 k-points, bands at 7 k-points): 37 s on 32 vCPUs (Intel Xeon).", "r²SCAN+rVV10 single point with independent-particle optics (32 atoms, 24 k-points, 12-point k-mesh for the optics, 220 bands, k·p interpolation between the k-points): 77 s on 16 vCPUs (Intel Xeon).", "r²SCAN+rVV10 single point with independent-particle optics (32 atoms, 24 k-points, 1 k-point for the optics, 54 empty bands): 42 s on 16 vCPUs (Intel Xeon).", "Together these used 51 vCPU-minutes."]}}